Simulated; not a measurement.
{"step": "CH2CHNCH2* → CH2NCHCH* + H*", "face": "Ni₂Al₃(10-11)", "about": "Part of a network of reactions for the thermal atomic layer deposition of Ni2Al3 on itself. The slab was cut from the crystal at rev-vdW-DF2's lattice (a = 4.023, c = 4.895 Å), and is 8.5 Å thick, with its lowest 56% of atoms held and Al outermost. In rev-vdW-DF2 it had the lowest surface energy of 27 endings of 9 low-index faces that aren't polar, each in its smallest cell, at chemical potentials midway between those of the film's equilibria with its two neighbouring solids. In rev-vdW-DF2's tests of this slab with Cl, CO and an adatom, a finer k-mesh than the energies' moved an energy of adsorption by up to 0.01 eV (0.9%), a wider cell (where the site was the same) by 0.01 eV (0.9%), and more held layers by 0.04 eV (2.9%), where the percentages are of those energies' mean size.", "method": "Plane-wave PAW DFT in our DFT code. rev-vdW-DF2 made the structures and vibrations, from starts that learned potentials proposed, and r²SCAN+rVV10, optB88-vdW and RPBE are single points on those structures. optB88-vdW is close kin to rev-vdW-DF2, so their agreement shows little, and RPBE has no dispersion, so it binds large fragments too weakly. A star marks what is adsorbed. Each fragment is alone in its cell on a clean face, where a film that grows is crowded and rough. Energies are electronic, with no zero-point energy unless they say so. The slab is Al60Ni30, with its lowest 50 atoms held, in a cell of 1.21 nm² by 25 Å, with a dipole correction. Its k-mesh is 2×2 shifted for structures and 3×3 for energies, which are extrapolated from a Gaussian smearing of 0.2 eV. Each energy had a search for lower electronic states. rev-vdW-DF2's also tested for a magnet, and the other methods have spin only where it found one. Wavenumbers are with the slab held still, so by the reduced mass the stretch of a bond to one of its atoms is too low, by up to about half where that atom is much the lighter. Reactants and products are each at their lowest found, and apart, from runs that aren't among those timed here. Free molecules and solids were relaxed in rev-vdW-DF2 too, in cells and meshes of their own, and each method has one cutoff for them and the slab. Atoms count as bonded within 1.22 times the sum of their covalent radii plus 0.1 Å, and hollows of different stacking aren't told apart.", "search": "The learned potential PET-MAD began 18 scans and 40 guesses with the bonds half made, and refined the lowest, which it also tried at 24 other places. Another learned potential climbed from 32 copies of the lowest tops. DFT tried 4 of the lowest paths, and a lower one may exist. Moves between sites and conformers are taken to be faster than the step. One calculator jumped between all these structures, which is the likely cause of any warning on its trajectory's energy.", "known_errors": ["Against 15 barriers of small molecules on Ru, Rh, Ir and NiAl, derived from measurements (three are those of functionals that match molecular beams, one of them RPBE), the mean absolute error was 0.41 eV (46% of the mean size) in rev-vdW-DF2, 0.50 (55%) in r²SCAN+rVV10, 0.35 (39%) in optB88-vdW and 0.16 (18%) in RPBE. On average rev-vdW-DF2 put the 7 from the gas 0.56 eV (77%) too low, the 5 splittings on the surface 0.29 eV (31%) too low and the 3 recombinations 0.28 eV (22%) too high. In rev-vdW-DF2, 29 differences between them of over 0.2 eV (0.87 on average) were 58% off, and 86% had the right sign. So rev-vdW-DF2 missed our pass mark (0.2 eV and 25%, with differences under 50% off and 85% right in sign). RPBE met it. Trends between faces are barely tested. No measured case had a halogen, a precursor or a large ligand, or was on Mo or a silicide.", "A random 162 steps were searched again on PET-MAD alone, about three times as hard and from another seed. In rev-vdW-DF2 its top was over 0.1 eV lower (about 14% of a typical barrier) in 24, and that much higher in 11. Only 10 of the lower ones were converged saddles that lead to the products, and those were at most 0.5 eV lower.", "As a test of the program alone, VASP made r²SCAN+rVV10 single points on the same structures for 1099 steps of smaller fragments without spin. Its barriers differed from our DFT code's by a mean 0.004 eV (0.6% of their mean size), and by at most 0.03."], "outcome": "The top is a saddle that was converged on DFT's forces, with a negative curvature along its mode. DFT relaxations from its two sides gave the structures before and after it. Those could stop at 0.05 eV/Å, so either may be a shelf and no true minimum.", "top_above_the_reactants_eV": {"rev-vdW-DF2": 1.3, "r²SCAN+rVV10": 1.48, "optB88-vdW": 1.26, "RPBE": 1.38, "range": "0.22 eV, 16% of their mean size (0.22 eV without RPBE)"}, "top_above_the_free_molecule_eV": {"rev-vdW-DF2": -1.94, "r²SCAN+rVV10": -2.0, "optB88-vdW": -2.03, "RPBE": -0.95, "range": "1.08 eV, 62% of their mean size (0.09 eV without RPBE)", "signs": "agree"}, "reaction_energy_eV": {"rev-vdW-DF2": 0.25, "r²SCAN+rVV10": 0.31, "optB88-vdW": 0.18, "RPBE": 0.29, "range": "0.13 eV, 50% of their mean size (0.13 eV without RPBE)", "signs": "agree"}, "rates": {"about": "By transition-state theory, at kT/h over the highest in free energy of the top and the two sides, with no tunnelling, diffusion or count of equivalent paths. Where two fragments meet, a constant is per site, and is to be multiplied by both coverages. The adsorbate's atoms vibrate harmonically on a rigid slab, with imaginary modes and those under 50 cm⁻¹ raised to that, which understates the entropy of what is loosely bound.", "°C": [200, 300, 400], "forward": {"rev-vdW-DF2_zero_point_change_to_the_top_eV": -0.2, "rev-vdW-DF2_prefactor_over_the_top_at_300_°C_per_s": "7.5e+12", "log10_rate_constant_per_s": {"rev-vdW-DF2": [1.1, 3.2, 4.7], "r²SCAN+rVV10": [-0.8, 1.6, 3.3], "optB88-vdW": [1.5, 3.5, 5.0], "RPBE": [0.3, 2.5, 4.1], "range": [2.3, 1.9, 1.7], "range_without_RPBE": [2.3, 1.9, 1.7]}}, "backward": {"rev-vdW-DF2_zero_point_change_to_the_top_eV": -0.05, "rev-vdW-DF2_prefactor_over_the_top_at_300_°C_per_s": "8.7e+12", "log10_rate_constant_per_s": {"rev-vdW-DF2": [2.3, 4.2, 5.5], "r²SCAN+rVV10": [1.0, 3.1, 4.6], "optB88-vdW": [1.8, 3.8, 5.2], "RPBE": [1.9, 3.9, 5.2], "range": [1.3, 1.1, 0.9], "range_without_RPBE": [1.3, 1.1, 0.9]}}, "from_the_gas": {"about": "Of an ideal gas that is trapped at every collision, and then either leaves or takes this step, on 15 sites a nm².", "collisions_per_site_and_s_at_10_Pa": [11000.0, 9900.0, 9100.0], "log10_chance_per_collision": {"rev-vdW-DF2": [0.0, 0.0, 0.0], "r²SCAN+rVV10": [0.0, 0.0, 0.0], "optB88-vdW": [0.0, 0.0, 0.0], "RPBE": [0.0, 0.0, 0.0], "range": [0.0, 0.0, 0.0], "range_without_RPBE": [0.0, 0.0, 0.0]}}}, "in_rev-vdW-DF2": {"apart": {"CH2CHNCH2*": "C to 1 Al (×2); N to 1 Al", "CH2NCHCH*": "C to 2 Al; N to 1 Al; C to 1 Al", "H*": "H to 1 Al"}, "along_the_path": {"before": {"eV_against_the_top_on_the_structures_mesh": -1.3, "parting_C1–H2_Å": 1.1, "bonded": "C to 1 Al (×2); N to 1 Al"}, "top": {"eV_against_the_top_on_the_structures_mesh": 0.0, "parting_C1–H2_Å": 1.67, "bonded": "C to 1 Al (×2); H to 1 Al; N to 1 Al"}, "after": {"eV_against_the_top_on_the_structures_mesh": -0.75, "parting_C1–H2_Å": 3.81, "bonded": "C to 2 Al; H to 1 Al; N to 1 Al; C to 1 Al"}}, "at_the_top": {"bonds_to_the_slab_Å": {"C1–Al(s)": [1.99], "H2–Al(s)": [1.77], "N6–Al(s)": [1.92], "C7–Al(s)": [2.1]}, "own_bonds_Å": {"C1–H3": 1.1, "C1–C4": 1.41, "C4–H5": 1.1, "C4–N6": 1.35, "N6–C7": 1.45, "C7–H8": 1.1, "C7–H9": 1.1}, "bader_charge_e": -2.25, "bader_charges_e": {"C1": -0.64, "H2": -0.45, "H3": 0.02, "C4": 0.43, "H5": 0.02, "N6": -1.37, "C7": -0.24, "H8": 0.0, "H9": -0.01}, "work_function_eV": {"clean": 3.87, "with_it": 3.97}, "largest_move_of_a_slab_atom_Å": 0.38, "wavenumbers_cm-1": "1107i 144 160 212 292 356 379 444 553 593 634 682 828 870 932 1025 1111 1128 1143 1276 1291 1390 1419 2900 2952 2977 3027", "structure_Å": "C1 0.00 0.00 2.03; H2 -1.59 -0.42 1.77; H3 -0.31 0.79 2.73; C4 0.92 -0.92 2.57; H5 1.31 -0.77 3.59; N6 1.48 -1.93 1.88; C7 2.89 -2.22 2.13; H8 3.27 -1.63 2.98; H9 3.06 -3.29 2.32; Al(s) 0.31 0.36 0.10; Al(s) -2.50 -0.51 0.25; Al(s) 0.86 -2.52 0.16; Al(s) 3.71 -1.77 0.26"}}, "notes": ["No barrier was sought between the gas and its adsorbed state."], "run_times": ["a search for a fragment's poses with the learned potential PET-MAD (99 atoms): 490 s on 16 vCPUs (AMD EPYC).", "a search for a step's saddles with the learned potential PET-MAD (99 atoms): 1,385 s on 16 vCPUs (AMD EPYC).", "rev-vdW-DF2 search for a saddle and its ends in our DFT code, with the learned potential PET-MAD choosing the steps, 2 runs (99 atoms): 445 to 690 s each on 16 vCPUs (AMD EPYC).", "rev-vdW-DF2 relaxation of a slab in our DFT code (90 atoms): 31 s on 16 vCPUs (AMD EPYC).", "rev-vdW-DF2 single point on a slab in our DFT code, with a search for lower electronic states, 3 runs (90 to 99 atoms): 43 to 650 s each on 16 vCPUs (Intel Xeon).", "r²SCAN+rVV10 single point on a slab in our DFT code, with a search for lower electronic states, 2 runs (90 to 99 atoms): 135 to 175 s each on 16 vCPUs (AMD EPYC, Intel Xeon).", "optB88-vdW single point on a slab in our DFT code, with a search for lower electronic states, 2 runs (90 to 99 atoms): 32 to 230 s each on 16 vCPUs (AMD EPYC, Intel Xeon).", "RPBE single point on a slab in our DFT code, with a search for lower electronic states, 2 runs (90 to 99 atoms): 34 to 42 s each on 16 vCPUs (AMD EPYC).", "searches for saddles and their ends with a learned potential, and not DFT (99 atoms): 18 s on one shared H100.", "rev-vdW-DF2 force constants of an adsorbate by finite differences in our DFT code, 2 runs (99 atoms): 468 to 583 s each on 16 vCPUs (AMD EPYC, Intel Xeon)."]}